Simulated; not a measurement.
{"formula": "LaZn3As3", "space_group": "Pnma", "property": "point defect", "of": {"defect": "Zr on La's site"}, "method": {"name": "r²SCAN supercell at one k-point, searched from several starting structures in PBEsol, corrected for its size, and set against HSE06's band edges", "program": "VASP 6.6.1, with our DFT code for the band edges and the permittivity, our DFT code for the search for higher spins, and pydefect 0.10.1 for the correction"}, "notes": ["Only the nearest neighbours are listed, so longer bonds may be left out."], "caution": "Some of these results are doubtful; see the notes after them.", "values": {"host_band_gap_eV": 0.44, "stable_charges": [1, 0], "further_charges_may_be_stable": true, "transition_levels": [{"charges": "+1/0", "above_valence_band_eV": 0.41, "below_conduction_band_eV": 0.03}], "formation_energy_with_fermi_level_at_valence_band_top_eV": {"+1": 1.4, "0": 1.81, "-1": 2.42}, "formation_energy_with_fermi_level_in_mid_gap_eV": 1.62, "growth_for_these_energies": {"favours_the_defect": "most", "chemical_potentials_from_elements_at_0_K_eV": {"Zr": -2.12, "La": -3.39}, "in_equilibrium_with": ["solid Zn₃As₂ from the Materials Project", "solid ZrAs from the Materials Project"]}, "unpaired_electrons": {"+1": 0, "0": 1}}, "structure": {"cell": {"a": 12.613, "b": 4.1, "c": 11.563}, "sites": [["La", "4c", 0.1622, 0.25, 0.0602], ["Zn", "4c", 0.0511, 0.25, 0.7655], ["Zn", "4c", 0.2211, 0.25, 0.3485], ["Zn", "4c", 0.4339, 0.25, 0.9643], ["As", "4c", 0.138, 0.25, 0.5664], ["As", "4c", 0.3543, 0.25, 0.7634], ["As", "4c", 0.4139, 0.25, 0.382]], "relaxed_in": "r²SCAN", "starting_structure": "a measured one from the Crystallography Open Database"}, "ground_state": {"method": "r²SCAN", "program": "our DFT code", "energy_above_hull_meV_per_atom": 0, "magnetic_order": "none"}, "notes_on_the_results": {"notes": ["Charges from +1 to −1 were calculated, in a supercell of 84 atoms whose images lie 11.6 Å apart. There, at one mean-value k-point, away from Γ, VASP relaxed ten defect structures with PBEsol, and then, with r²SCAN, the best at each charge that the defect held. A relaxation stops, often at its first step in the second functional, once it is predicted to gain under 4 meV more in the first or 8 meV in the second, and that gain is counted. One that runs out of steps may have up to 50 meV left. The size correction (after Kumagai and Oba) uses a static permittivity of 23 to 32 by axis, from our DFT code's perturbation theory with r²SCAN. That functional gives this crystal a direct gap of only 0.50 eV, so the permittivity is a rough one, from a coarse k-mesh that avoids the points of high symmetry.", "Aligned by the mean electrostatic potential, HSE06's valence-band top lies 0.08 eV below r²SCAN's, and its conduction-band bottom 0.02 eV above r²SCAN's, whose gap is 0.35 eV with the supercell's settings. Unless it is said below, a deep level stays put while those edges move, so its depth changes by that edge's shift.", "No negative state was found to be stable in the gap (though the crossing (0/−1) lies only 0.16 eV inside the conduction band).", "At a charge of +1, it has 7 As at 2.88 to 3.25 Å and 4 Zn at 3.21 to 3.55 Å, where La had 7 As at 3.06 to 3.25 Å and 5 Zn at 3.42 to 3.69 Å (of which 1 Zn is now 3.92 Å away). At a charge of 0, with one unpaired electron and 77% of the atoms' spin on one Zr, it has 7 As at 2.90 to 3.24 Å and 4 Zn at 3.23 to 3.54 Å, where La had 7 As at 3.06 to 3.25 Å and 5 Zn at 3.42 to 3.69 Å (of which 1 Zn is now 3.91 Å away).", "Where a closed shell's last filled and first empty orbitals lay close in energy and were at least partly localised, our DFT code relaxed it in r²SCAN both without spin and as a triplet. For the charge of −1, where they lay 0.22 eV apart, the triplet was then relaxed in VASP too, and there it lies 0.27 eV lower than the closed shell once the spread carriers have moved with the band edges (0.24 eV lower before), and so takes its place. No state with opposed spins and no net moment was sought.", "Where Zr has a partly filled d or f shell, its levels are less sure, since r²SCAN misplaces such a shell. Much of the conduction-band bottom lies on La, whose 4f levels r²SCAN misplaces, so the defect's levels are less sure than usual. At a charge of −1 the extra electrons spread widely from each of the search's usual starting structures that settled in PBEsol, whose conduction band lies too low. So four distorted starting structures were relaxed again at a k-point where that band lies 0.39 eV higher. The lowest structure that kept those electrons localised gave no such state back at the usual k-point, with its atoms held. A DX centre isn't ruled out.", "Another form of this crystal is 3 meV per atom lower, so this one may be unstable to a distortion that this supercell can't hold.", "The remaining notes are on the crystal's structure and ground state.", "In r²SCAN, a gap as narrow as this crystal's is often half the real one, or less."], "on_the_method": {"known_error": "Twenty donors' levels were 0.15 eV from measured ones on average, but the seven deeper than 0.1 eV were 0.4 off and the worst 1.4; formation energies were 0.5 eV off for Schottky and Frenkel pairs, nearly all in halides, and a like calculation of neutral oxygen vacancies was 0.8 eV off."}}, "run_times": {"this_property": ["Our DFT code, r²SCAN single point (28 atoms, 20 k-points): 16 s on 4 vCPUs (Intel Xeon 6975P-C).", "Our DFT code, HSE06 single point with band energies (28 atoms, 24 k-points, bands at 1 k-point): 7.1 min on 32 vCPUs (Intel Xeon).", "Our DFT code, r²SCAN single point with band energies (28 atoms, 32 k-points, bands at 4 k-points): 42 s on 4 vCPUs (Intel Xeon).", "Our DFT code, r²SCAN DFPT permittivity and Born charges with their ground state (28 atoms, 12 k-points): 12 min on 16 vCPUs (Intel Xeon).", "Our DFT code, r²SCAN DFPT Γ-point phonons with their ground state (28 atoms, 12 k-points): 39 min on 16 vCPUs (Intel Xeon).", "pydefect, finite-size charge corrections, 19 runs: 2 to 5 s each on 4 vCPUs, summing to 59 s.", "Our DFT code, r²SCAN relaxation of a supercell's atoms, to compare its spins, 2 runs (84 atoms, 1 k-point): 1.8 min (2 steps) and 8.5 min (spin-polarised, 5 steps) on 4 vCPUs (Intel Xeon).", "Its runs, timed or not, include those on the perfect crystal, and any on an element, but not those behind its hull of competing phases."]}}